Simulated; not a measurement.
{"formula": "CuNi2Se4", "space_group": "Cmmm", "property": "magnetic ground state among collinear orders", "method": {"name": "r²SCAN", "program": "dft", "known_error": "On metals of V to Ni other than oxides and halides in our tests, it told rightly whether a magnet has a net moment or is an antiferromagnet in 82 of 96, made strong magnets' net moments 14% too large on average, and gave moments to 13 of 22 that have no magnetic order. Its competing phases and elements may have used any of our builds. Put on one zero, their energies agreed within 0.13 meV per atom in nine of ten, but about one magnetic run in fifty ended in another state."}, "notes": ["The moments are spins alone, and a site's is that within a sphere whose radius is about 0.4 of its atom's shortest bond.", "A label such as Ni1 counts that element's sites, in the structure's order.", "Plain r²SCAN's moments in the antiferromagnetic metals that we tested were about right where the measured ones are large, but 1 to 2 μB too high where those are about 2 μB or less. Plain r²SCAN also gives moments, small or large, to many metals that have no magnetic order.", "Without a U, r²SCAN can turn an insulating sulfide or selenide with moments into a metal, as r²SCAN did GaV₄S₈ in our tests, though most such metals had no gap in HSE06 either."], "caution": "Some of these results are doubtful; see the notes after them.", "values": {"magnetic_order": "antiferromagnetic", "kind_of_order_is_decided_in_this_method": true, "net_moment_μB_per_formula_unit": 0.0, "site_moments_μB": {"Ni1": [0.35, -0.35], "Ni2": [0.16, -0.16]}, "list_of_orders": [{"order": "the ground state's order (spins opposed in none of the Ni1–Ni1 pairs at 3.48 Å, all of the Ni2–Ni2 pairs at 3.49 Å, half of the Ni1–Ni2 pairs at 3.56 Å, all of the Ni1–Ni1 pairs at 5.14 Å and all at 7.11 Å)", "energy_meV_per_magnetic_atom": -10.3}, {"order": "spins opposed in none of the Ni1–Ni1 pairs at 3.48 Å, all at 5.14 Å and all at 7.11 Å (0.4 μB on only half of the Ni)", "energy_meV_per_magnetic_atom": -8.8}, {"order": "spins opposed in none of the Ni1–Ni1 pairs at 3.48 Å, all at 5.14 Å and none at 7.11 Å (0.4 μB on only half of the Ni)", "energy_meV_per_magnetic_atom": -5.7}, {"order": "no moments", "energy_meV_per_magnetic_atom": 0}]}, "structure": {"cell": {"a": 6.968, "b": 10.288, "c": 7.105}, "sites": [["Cu", "4i", 0, 0.3594, 0], ["Ni", "4f", 0.25, 0.25, 0.5], ["Ni", "4k", 0, 0, 0.2546], ["Se", "4g", 0.2286, 0, 0], ["Se", "4h", 0.2344, 0, 0.5], ["Se", "8n", 0, 0.2333, 0.2786]], "relaxed_in": "r²SCAN", "starting_structure": "a calculated one, made by putting other elements into a structure from the Materials Project or the Crystallography Open Database and relaxing it with the learned potential PET-OMat"}, "ground_state": {"method": "r²SCAN", "program": "dft", "energy_above_hull_meV_per_atom": 16}, "notes_on_the_results": {"notes": ["By their coarse meshes of k-points, the list's energies can be several meV off.", "The crystal lies 16 meV per atom above another structure of this formula, one from Alexandria in space group Fd-3m.", "Spins are parallel out to 3.48 Å, and opposed in all of the Ni1–Ni1 pairs at 5.14 Å and in all at 6.21 Å. That leaves out the Ni atoms with smaller moments. The pairs that Se bridges at over 140° are Ni–Se–Ni at 5.14 Å (175°), all opposed. DFT often gives a metal weak moments that the real one lacks, so this one's may not be real.", "This is the lowest state found from 18 collinear starts. The list's distances and energies, per magnetic atom, are from rougher runs with fewer k-points, on the structure relaxed from parallel spins. With the full k-points, and relaxed only where that promised a gain, this state lies 6.9 meV per magnetic atom below the state without moments. Relaxing this order promised next to no gain, so its structure is the one to which the parallel start relaxed. The list leaves out further states, from −2.6 up. The atoms that count as magnetic here are half of the Ni."]}}